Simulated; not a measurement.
{"formula": "SrSnTeO6", "space_group": "P312", "property": "point defect", "of": {"defect": "Sn on Te's site"}, "method": {"name": "HSE06 supercell at one k-point, with the atoms held where r²SCAN left them after a search in PBEsol, and corrected for its size", "program": "VASP 6.6.1, with our DFT code for the band gap and the permittivities, and pydefect 0.10.1 for the correction", "known_error": "This sort of defect wasn't checked systematically, but donors' levels deeper than 0.1 eV were 0.3 eV from measured ones on average, and anion vacancies' 0.5 eV; it binds localised holes less deeply than our study in r²SCAN, by up to 2 eV in the widest gaps."}, "notes": ["Charges from +2 to −2 were calculated, in a supercell of 72 atoms whose images lie 10.6 Å apart. There, at one mean-value k-point, away from Γ, VASP relaxed 18 defect structures with PBEsol, and then, with r²SCAN, the best at each charge that the defect held. A relaxation stops, often at its first step in the second functional, once it is predicted to gain under 4 meV more in the first or 8 meV in the second, and that gain is counted. One that runs out of steps may have up to 50 meV left. The size correction (after Kumagai and Oba) uses a static permittivity of 7.1 to 9.5 by axis.", "VASP then ran HSE06 on four of the defect's structures and on the perfect cell, with the atoms held. Those are the states that were stable in r²SCAN or might become so, and the hybrid hasn't tested any other charge. The valence-band top is the perfect cell's highest level, moved by r²SCAN's step from its k-point to the true top, and the gap of 4.6 eV is HSE06's by our DFT code. These values leave out spin–orbit coupling, which hardly changes the ground state's gap.", "Each charge's spin was chosen at a k-point that splits degenerate levels, and in PBEsol unless another came close there, so a higher one may be the true one. Only the nearest neighbours are listed, so longer bonds may be left out.", "The remaining notes are on the crystal's structure and ground state.", "The gap in r²SCAN is typically 20 to 30% too narrow, by our tests."], "caution": "Some of these results are doubtful; see the notes after them.", "values": {"host_band_gap_eV": 4.59, "stable_charges": null, "transition_levels": [{"charges": "0/-1", "above_valence_band_eV": null, "below_conduction_band_eV": null}, {"charges": "-1/-2", "above_valence_band_eV": 2.1, "below_conduction_band_eV": 2.5}]}, "structure": {"cell": {"a": 5.319, "c": 5.368}, "sites": [["Sr", "1a", 0, 0, 0], ["Sn", "1d", "1/3", "2/3", 0.5], ["Te", "1f", "2/3", "1/3", 0.5], ["O", "6l", 0.3847, 0.0186, 0.705]], "relaxed_in": "r²SCAN", "starting_structure": "a calculated one, made by putting other elements into a structure from the Materials Project or the Crystallography Open Database and relaxing it with the learned potential PET-OMat"}, "ground_state": {"method": "r²SCAN", "program": "our DFT code", "energy_above_hull_meV_per_atom": 0, "magnetic_order": "none"}, "notes_on_the_results": {"notes": ["The study in r²SCAN has these doubts. At a charge of 0 the second hole comes out 1.70 eV less deep than the first, but from plain r²SCAN, which tends to spread such carriers. So that charge may well lie lower, and its energy and levels aren't settled. By this method a hole also traps itself in the perfect crystal, by 0.77 eV, so no more than the rest of its depth binds it to the defect. The hybrid ran only on its structures, so a level beside a charge of 0 isn't settled here either.", "As the Fermi level rises through the gap, the defect's charge seems to go from 0 to −1, then −2. (0/−1) isn't settled, and came out 0.82 eV above the valence-band top and 3.77 eV below the conduction-band bottom. (−1/−2) lies 2.10 eV above the valence-band top and 2.50 eV below the conduction-band bottom. No positive state was found to be stable in the gap.", "Counting from the valence-band top, the study from r²SCAN's energies, in the same gap, has (0/−1) unsettled at 0.96 eV; (−1/−2) at 2.66 eV. That study's energy at a charge of −1 isn't plain r²SCAN's, whose self-interaction tends to spread a carrier. The trapped hole's energy is taken from its orbital, as calculated in the same structure without that carrier. Not all of that study's levels are settled.", "At a charge of −2, it has 6 O at 2.07 Å, where Te had 6 O at 1.94 Å. At a charge of −1, with one unpaired electron and 83% of the atoms' spin on one O, it has 6 O at 2.03 to 2.19 Å, where Te had 6 O at 1.94 Å. At a charge of 0, with two unpaired electrons and 92% of the atoms' spin on six O, it has 6 O at 2.05 Å, where Te had 6 O at 1.94 Å.", "With self-interaction taken out, the study in r²SCAN traps a hole 2.66 eV from the valence-band top, at a charge of −1. Methods can differ by half an eV or more on such a carrier, even on one structure.", "At a charge of +1, r²SCAN's own state would be stable. It is left out, since this method can't put a further hole's energy on the same footing as the trapped first one's, so the defect may well turn positive.", "HSE06 often makes so wide a gap too narrow, by a few tenths of an eV or, in the widest, by over 2 eV, so levels may lie further from one edge or both than is given, and one just inside the true gap may be missed."]}, "run_times": {"this_property": ["Our DFT code, r²SCAN single point (9 atoms, 81 k-points): 8 s on 4 vCPUs (AMD EPYC).", "Our DFT code, HSE06 single point with band energies (9 atoms, 4×4×4 k-mesh, bands at 1 k-point): 14 s on 16 vCPUs (Intel Xeon).", "Our DFT code, r²SCAN single point with band energies (9 atoms, 6×6×6 k-mesh, bands at 4 k-points): 16 s on 4 vCPUs (Intel Xeon Platinum 8259CL).", "Our DFT code, r²SCAN DFPT Γ-point phonons, permittivity and Born charges with their ground state (9 atoms, 81 k-points, further k-points of its own for the field's response): 53 s on 4 vCPUs (Intel Xeon 6975P-C).", "pydefect, finite-size charge corrections, 28 runs: 1 to 4 s each on 4 vCPUs, summing to 69 s.", "Its runs, timed or not, include those on the perfect crystal, and the semilocal search for the defect's structures."]}}